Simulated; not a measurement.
{"formula": "PtS2", "space_group": "P-3m1", "property": "point defect", "of": {"defect": "F on S's site"}, "method": {"name": "DD-RSH-CAM supercell at one k-point, with the atoms held where r²SCAN+rVV10 left them after a search in PBEsol, and corrected for its size", "program": "VASP 6.6.1, with our DFT code for the band gap and the permittivities, our DFT code for the step to the valence-band top, and pydefect 0.10.1 for the correction", "known_error": "Seventeen donors' levels were 0.19 eV from measured ones on average, but the six deeper than 0.1 eV were 0.4 off and the worst 1.7. Any check of this hybrid's levels against measurement, here or in the notes, used r²SCAN's step from the supercell's highest filled level to the valence-band top. None was repeated with the hybrid's own step, which is used here. That step is calculated in our DFT code, and is taken to be the same in VASP."}, "notes": ["Charges from +1 to −1 were calculated, in a supercell of 54 atoms whose images lie 10.7 Å apart. There, at one mean-value k-point, away from Γ, VASP relaxed eight defect structures with PBEsol, and then, with r²SCAN+rVV10, the best at each charge that the defect held. A relaxation stops, often at its first step in the second functional, once it is predicted to gain under 4 meV more in the first or 8 meV in the second, and that gain is counted. One that runs out of steps may have up to 50 meV left. The size correction (after Kumagai and Oba) uses a static permittivity of 9.9 to 19.4 by axis.", "Only the nearest neighbours are listed, so longer bonds may be left out."], "caution": "Some of these results are doubtful; see the notes after them.", "structure": {"cell": {"a": 3.552, "c": 5.127}, "sites": [["Pt", "1a", 0, 0, 0], ["S", "2d", "1/3", "2/3", 0.2391]], "relaxed_in": "r²SCAN+rVV10", "starting_structure": "a measured one from the Crystallography Open Database"}, "values": {"host_band_gap_eV": 1.07, "stable_charges": [1, 0], "further_charges_may_be_stable": true, "transition_levels": [{"charges": "+1/0", "above_valence_band_eV": 0.34, "below_conduction_band_eV": 0.73}]}, "ground_state": {"method": "r²SCAN+rVV10", "program": "our DFT code", "energy_above_hull_meV_per_atom": 0, "magnetic_order": "none"}, "notes_on_the_results": {"notes": ["VASP then ran DD-RSH-CAM on three of the defect's structures and on the perfect cell, with the atoms held. Those are the states that were stable in r²SCAN or might become so, and the hybrid hasn't tested any other charge. The valence-band top is the perfect cell's highest level, moved by DD-RSH-CAM's own step from its k-point to the true top, and the gap of 1.1 eV is DD-RSH-CAM's by our DFT code. These values leave out spin–orbit coupling, which widens the ground state's gap by 0.05 eV. The step from the perfect cell's highest filled level to the valence-band top is 0.23 eV, by two DD-RSH-CAM runs in our DFT code on r²SCAN+rVV10's structures: the perfect supercell at its one k-point, and the crystal's own cell on a k-mesh. Having only one k-point shifts that level, usually downwards through the exact exchange, and counting the step from it cancels that error. DD-RSH-CAM's share of exact exchange falls from 100% at short range to 7% at long range, which is the inverse of the crystal's electronic permittivity, and is half way between at 0.4 Å. Where a band edge is made of d levels whose shell isn't full, DD-RSH-CAM's gap can be far too wide: by 1 to 3 eV in the monoxides from MnO to NiO (Liu et al., 2020, J. Phys.: Condens. Matter 32, 015502). In our tests it is 0.7 eV too wide in TiO₂, whose shell is empty, and in LiCoO₂, whose cobalt has no moment, it is 6.5 eV where HSE06 gives 4.2.", "A charge of −1 isn't counted, since its last carriers may belong to the host, and stay near the defect only in so small a cell. But it may be a real state of the defect.", "As the Fermi level rises through the gap, the defect's charge seems to go from +1 to 0, then −1. (+1/0) lies 0.34 eV above the valence-band top and 0.73 eV below the conduction-band bottom. (0/−1) isn't settled, and came out 0.72 eV above the valence-band top and 0.35 eV below the conduction-band bottom.", "Counting from the valence-band top, the study from r²SCAN+rVV10's energies, in HSE06's gap of 1.2 eV, has (+1/0) at 0.46 eV. That puts (+1/0) 0.76 eV below HSE06's conduction-band bottom.", "At a charge of +1, it has 3 Pt at 2.27 to 2.30 Å, where S had 3 Pt at 2.39 Å, and lies 0.3 Å off the site. At a charge of 0, with one unpaired electron and 56% of the atoms' spin on two Pt and one S, it has 3 Pt at 2.26 to 2.37 Å, where S had 3 Pt at 2.39 Å, and lies 0.3 Å off the site. At a charge of −1, it has 3 Pt at 2.17 to 2.63 Å, where S had 3 Pt at 2.39 Å, and lies 0.3 Å off the site.", "The remaining notes are on the crystal's structure and ground state.", "At its size, the gap in r²SCAN+rVV10 is typically 20 to 40% too narrow, by our tests, and can be under half the real one."]}, "run_times": {"this_property": ["Our DFT code, r²SCAN DFPT permittivity and Born charges with their ground state (3 atoms, 450 k-points, 576-point k-mesh for the field's response in a reduced basis): 3.8 min on 4 vCPUs (Intel Xeon).", "Our DFT code, RPA@r²SCAN dielectric matrix at one q-point with its ground state (3 atoms, 9 k-points, 503 empty bands, 150 eV screening cutoff): 5 s on 4 vCPUs (Intel Xeon).", "Our DFT code, DD-RSH-CAM single point, 2 runs (3 atoms, 288 k-points): 8 to 10 s each on 16 vCPUs.", "Our DFT code, DD-RSH-CAM's screened stand-in single point with band energies (3 atoms, 288 k-points, bands at 3 k-points): 17 s on 16 vCPUs (Intel Xeon).", "Our DFT code, r²SCAN single point, 2 runs (3 atoms): 2 s (240 k-points) and 7 s (864 k-points) on 4 vCPUs (Intel Xeon).", "Our DFT code, r²SCAN single point with band energies, 4 runs (3 atoms): from 2 s (384 k-points, bands at 4 k-points) to 11 s (450 k-points, bands at 232 k-points) on 4 vCPUs, summing to 23 s.", "Our DFT code, HSE06 single point with band energies (3 atoms, 288 k-points, bands at 3 k-points): 16 s on 16 vCPUs (AMD EPYC).", "Our DFT code, HSE06 single point (3 atoms, 288 k-points): 7 s on 16 vCPUs (AMD EPYC).", "Our DFT code, r²SCAN DFPT Γ-point phonons, permittivity and Born charges with their ground state (3 atoms, 450 k-points, 576-point k-mesh for the field's response in a reduced basis): 79 s on 4 vCPUs (AMD EPYC).", "pydefect, finite-size charge corrections, 9 runs: 2 to 3 s each on 4 vCPUs, summing to 23 s.", "Our DFT code, DD-RSH-CAM single point of the perfect supercell for the step to the valence-band top (54 atoms, 1 k-point): 40 s on 16 vCPUs (Intel Xeon).", "Our DFT code, DD-RSH-CAM single point with band edges for the step to the valence-band top (3 atoms, 320 k-points): 12 s on 16 vCPUs (Intel Xeon).", "Its runs, timed or not, include those on the perfect crystal, and the semilocal search for the defect's structures."]}}